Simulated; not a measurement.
{"formula": "ZnGa2O4", "space_group": "Imma", "property": "point defect", "of": {"defect": "Ga on Zn's site"}, "method": {"name": "r²SCAN supercell at one k-point, searched from several starting structures in PBEsol, corrected for its size, and set against HSE06's band edges", "program": "VASP 6.6.1, with our DFT code for the band edges and the permittivity, and pydefect 0.10.1 for the correction"}, "notes": ["Charges from +1 to −1 were calculated, in a supercell of 84 atoms whose images lie 10.2 Å apart. There, at one mean-value k-point, away from Γ, VASP relaxed ten defect structures with PBEsol, and then, with r²SCAN, the best at each charge that the defect held. A relaxation stops, often at its first step in the second functional, once it is predicted to gain under 4 meV more in the first or 8 meV in the second, and that gain is counted. One that runs out of steps may have up to 50 meV left. The size correction (after Kumagai and Oba) uses a static permittivity of 10.8 to 11.9 by axis.", "The remaining notes are on the crystal's structure and ground state.", "The gap of an oxide of Zn, Cd, In or tetravalent Sn in r²SCAN is often half the real one."], "caution": "Some of these results are doubtful; see the notes after them.", "values": {"host_band_gap_eV": 3.36, "stable_charges": [1, 0], "transition_levels": [{"charges": "+1/0", "above_valence_band_eV": 3.34, "below_conduction_band_eV": 0.03, "kind": "shallow donor"}], "formation_energy_with_fermi_level_at_valence_band_top_eV": {"+1": -3.09, "0": 0.25}, "formation_energy_with_fermi_level_in_mid_gap_eV": -1.41, "growth_for_these_energies": {"favours_the_defect": "most", "chemical_potentials_from_elements_at_0_K_eV": {"Ga": -0.31, "Zn": 0.0}, "in_equilibrium_with": ["elemental Zn", "solid Ga₂O₃ from the Materials Project", "solid ZnO from the Materials Project"]}, "opposite_growth": {"chemical_potentials_from_elements_at_0_K_eV": {"Ga": -3.57, "Zn": -2.17}, "in_equilibrium_with": ["O₂ gas at 1000 K and 1 bar", "solid Ga₂O₃ from the Materials Project", "solid ZnO from the Materials Project"], "adds_to_formation_energy_eV": 1.09}}, "structure": {"cell": {"a": 5.811, "b": 5.934, "c": 8.328}, "sites": [["Zn", "4c", 0.25, 0.25, 0.25], ["Ga", "4a", 0, 0, 0], ["Ga", "4e", 0, 0.25, 0.6347], ["O", "8h", 0, 0.005, 0.2354], ["O", "8i", 0.2352, 0.25, 0.9979]], "relaxed_in": "r²SCAN", "starting_structure": "a guess, made by putting other elements into another crystal's structure, and relaxing or resizing it with learned potentials"}, "ground_state": {"method": "r²SCAN", "program": "our DFT code", "energy_above_hull_meV_per_atom": 57, "magnetic_order": "none"}, "notes_on_the_results": {"notes": ["Aligned by the mean electrostatic potential, HSE06's valence-band top lies 0.99 eV below r²SCAN's, and its conduction-band bottom 0.32 eV above r²SCAN's, whose gap is 2.06 eV with the supercell's settings. Unless it is said below, a deep level stays put while those edges move, so its depth changes by that edge's shift.", "The level (+1/0) is shallow: no deeper state of its electron was found by a search that began in PBEsol, and a hydrogen-like model with a calculated band mass of 0.26 free-electron masses binds it by roughly 0.027 eV.", "At a charge of +1, it has 6 O at 1.97 to 2.01 Å, where Zn had 6 O at 2.06 to 2.10 Å.", "These energies put the crystal 3 meV per atom above its competing phases of other formulas, which is within the functional's error, so it is taken as level with them, which narrows the chemical potentials' range or fixes them.", "At a charge of −1 the extra electrons spread widely from each of the search's usual starting structures that settled in PBEsol, whose conduction band lies too low. So four distorted starting structures were relaxed again at a k-point where that band lies 0.91 eV higher. None gave a settled structure with those electrons localised in the gap. A DX centre isn't ruled out.", "O₂ is taken as no richer than at 1000 K and 1 bar, and all else is at 0 K. With the Fermi level less than 3.09 eV above the valence-band top its energy is below zero, so it would form until it had pushed the Fermi level back.", "Only the nearest neighbours are listed, so longer bonds may be left out. HSE06 often makes so wide a gap too narrow, by a few tenths of an eV or, in the widest, by over 2 eV, so levels may lie further from one edge or both than is given, and one just inside the true gap may be missed. The edges' error also passes into the formation energies of charged states, and of those with a shallow or localised carrier.", "The remaining notes are on the crystal's structure and ground state.", "The crystal lies 57 meV per atom above another structure of this formula, one from the Materials Project in space group Fd-3m."], "on_the_method": {"known_error": "This sort of defect wasn't checked systematically, but donors' levels deeper than 0.1 eV were 0.4 eV from measured ones on average, and anion vacancies' 0.6 eV; formation energies were 0.5 eV off for Schottky and Frenkel pairs, nearly all in halides, and a like calculation of neutral oxygen vacancies was 0.8 eV off."}}, "run_times": {"this_property": ["Our DFT code, r²SCAN single point (14 atoms, 4×4×4 k-mesh): 8 s on 4 vCPUs (AMD EPYC).", "Our DFT code, HSE06 single point (14 atoms, 4×4×4 k-mesh): 16 s on 16 vCPUs (AMD EPYC).", "Our DFT code, r²SCAN single point with band energies (14 atoms, 5×5×5 k-mesh, bands at 4 k-points): 12 s on 4 vCPUs (AMD EPYC).", "Our DFT code, r²SCAN DFPT Γ-point phonons, permittivity and Born charges with their ground state (14 atoms, 5×5×5 k-mesh, further k-points of its own for the field's response): 43 s on 16 vCPUs (AMD EPYC).", "pydefect, finite-size charge corrections, 9 runs: 2 s each on 4 vCPUs (Intel Xeon), summing to 18 s.", "Its runs, timed or not, include those on the perfect crystal, and any on an element, but not those behind its hull of competing phases."]}}